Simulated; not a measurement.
{"series": "added HX (3.1 per nm², or 1/4 for each (1×1) cell of the unreconstructed face), on 4H-SiC(000-1), with one H on each top C atom", "what_changes": "the halogen X", "about": "These values are gathered from the members' own records, and the series may have further members that aren't given here. A pair of members is compared in the methods that have both. The methods disagree on it if two put it in opposite orders, each by more than any stated margin, and it's otherwise too close to tell if one is within that margin. Signs are counted likewise. A percentage is null where the mean size is within the margin. Agreement between methods doesn't show that they're right.", "quantities": [{"quantity": "the mean energy of HX(g) → HX(surface, split or whole), in eV", "methods_and_checks": ["r²SCAN+rVV10, on the lowest structures that a search on learned potentials and DFT's relaxations found. A mean or a change counts from the starting surface. RPBE, rev-vdW-DF2 and HSE06 are single points on the r²SCAN+rVV10 structures and lattice, and of those only rev-vdW-DF2 has dispersion. The cell keeps the untreated lattice, so a modified layer can be strained. Energies have no zero-point, thermal or spin–orbit terms, and none is a barrier. Against measurements, r²SCAN+rVV10 overbound atoms on metals by a mean 12% of their bonds (28% for halogens), where RPBE erred by 5%, and its shifts of levels were off by 38%. Both missed our marks. No binding energy was checked on a semiconductor."], "members": [{"member": "F", "note": "Back bonds broken in the cell: 3. Added atoms that lie beneath a neighbour: 0. Atoms other than H, N, O, S and halogens that lie over 1.2 Å from the starting places that they best match: 1 Si (up to 3.3 Å; 1 lifted by over 1.5 Å, and at most 2.6). Still whole: 0 of the 3 HF.", "r²SCAN+rVV10": -1.34, "RPBE": -0.86, "rev-vdW-DF2": -1.17, "HSE06": -1.09}, {"member": "Cl", "note": "Back bonds broken in the cell: 3. Added atoms that lie beneath a neighbour: 0. Atoms other than H, N, O, S and halogens that lie over 1.2 Å from the starting places that they best match: 1 Si (up to 3.4 Å; 1 lifted by over 1.5 Å, and at most 2.8). Still whole: 0 of the 3 HCl.", "r²SCAN+rVV10": -0.74, "RPBE": -0.25, "rev-vdW-DF2": -0.64, "HSE06": -0.48}], "agreement": {"margin": 0.03, "all methods": {"on_each_member's_sign": {"agree": 2, "disagree": 0}, "on_each_pair's_order": {"agree": 1, "disagree": 0}}, "RPBE against r²SCAN+rVV10": {"on_each_member's_sign": {"agree": 2, "disagree": 0}, "on_each_pair's_order": {"agree": 1, "disagree": 0}, "mean_difference": 0.485, "mean_absolute_difference_as_percent_of_the_mean_size": 46.6, "mean_absolute_difference_in_changes_between_members_as_percent_of_their_mean_size": 1.7}, "rev-vdW-DF2 against r²SCAN+rVV10": {"on_each_member's_sign": {"agree": 2, "disagree": 0}, "on_each_pair's_order": {"agree": 1, "disagree": 0}, "mean_difference": 0.135, "mean_absolute_difference_as_percent_of_the_mean_size": 13.0, "mean_absolute_difference_in_changes_between_members_as_percent_of_their_mean_size": 11.7}, "HSE06 against r²SCAN+rVV10": {"on_each_member's_sign": {"agree": 2, "disagree": 0}, "on_each_pair's_order": {"agree": 1, "disagree": 0}, "mean_difference": 0.255, "mean_absolute_difference_as_percent_of_the_mean_size": 24.5, "mean_absolute_difference_in_changes_between_members_as_percent_of_their_mean_size": 1.7}}}, {"quantity": "the rise of the vacuum level over the slab's inside, in eV", "methods_and_checks": ["r²SCAN+rVV10, on the lowest structures that a search on learned potentials and DFT's relaxations found. A mean or a change counts from the starting surface. RPBE, rev-vdW-DF2 and HSE06 are single points on the r²SCAN+rVV10 structures and lattice, and of those only rev-vdW-DF2 has dispersion. The cell keeps the untreated lattice, so a modified layer can be strained. Energies have no zero-point, thermal or spin–orbit terms, and none is a barrier. Against measurements, r²SCAN+rVV10 overbound atoms on metals by a mean 12% of their bonds (28% for halogens), where RPBE erred by 5%, and its shifts of levels were off by 38%. Both missed our marks. No binding energy was checked on a semiconductor. A rebuilt layer's shift of levels depends on the structure that its search ended in, which all the methods share. In 76 such layers a second search moved it by a mean 22% (0.24 eV) in r²SCAN+rVV10, and by up to 2 eV, with a change of sign. It moved 78 plain overlayers' shifts by a mean 4%, and seven of those by 0.05 to 0.5 eV."], "members": [{"member": "F", "r²SCAN+rVV10": 0.85, "RPBE": 0.83, "rev-vdW-DF2": 0.82, "HSE06": 0.88}, {"member": "Cl", "r²SCAN+rVV10": 0.89, "RPBE": 0.88, "rev-vdW-DF2": 0.85, "HSE06": 0.92}], "agreement": {"margin": 0.03, "all methods": {"on_each_member's_sign": {"agree": 2, "disagree": 0}, "on_each_pair's_order": {"agree": 0, "disagree": 0, "too_close_to_tell": 1}}, "RPBE against r²SCAN+rVV10": {"on_each_member's_sign": {"agree": 2, "disagree": 0}, "on_each_pair's_order": {"agree": 1, "disagree": 0}, "mean_difference": -0.015, "mean_absolute_difference_as_percent_of_the_mean_size": 1.7, "mean_absolute_difference_in_changes_between_members_as_percent_of_their_mean_size": 25.0}, "rev-vdW-DF2 against r²SCAN+rVV10": {"on_each_member's_sign": {"agree": 2, "disagree": 0}, "on_each_pair's_order": {"agree": 0, "disagree": 0, "too_close_to_tell": 1}, "mean_difference": -0.035, "mean_absolute_difference_as_percent_of_the_mean_size": 4.0, "mean_absolute_difference_in_changes_between_members_as_percent_of_their_mean_size": 25.0}, "HSE06 against r²SCAN+rVV10": {"on_each_member's_sign": {"agree": 2, "disagree": 0}, "on_each_pair's_order": {"agree": 1, "disagree": 0}, "mean_difference": 0.03, "mean_absolute_difference_as_percent_of_the_mean_size": 3.4, "mean_absolute_difference_in_changes_between_members_as_percent_of_their_mean_size": 0.0}}}, {"quantity": "the energy to take off SiX₃(g), in eV", "methods_and_checks": ["r²SCAN+rVV10. Each value is one local removal from the lowest structure that a search found, with ligands from within 5 Å. What stays behind was only relaxed, so a value is an upper bound, and can jump by several eV between members with the atom that was within reach and how well its hole heals. All the methods share those structures, so their agreement doesn't make such a jump a trend in etching. None has been checked against a measurement. RPBE, rev-vdW-DF2 and HSE06 are single points on the r²SCAN+rVV10 structures and lattice, and of those only rev-vdW-DF2 has dispersion. The cell keeps the untreated lattice, so a modified layer can be strained. Energies have no zero-point, thermal or spin–orbit terms, and none is a barrier."], "members": [{"member": "F", "note": "Bonds cut: 1 C–Si. It had 3 of its 3 ligands already.", "r²SCAN+rVV10": 4.13, "RPBE": 3.24, "rev-vdW-DF2": 4.03, "HSE06": 3.88}, {"member": "Cl", "note": "Bonds cut: 1 C–Si. It had 3 of its 3 ligands already.", "r²SCAN+rVV10": 3.56, "RPBE": 2.41, "rev-vdW-DF2": 3.55, "HSE06": 3.14}], "agreement": {"margin": 0.03, "all methods": {"on_each_member's_sign": {"agree": 2, "disagree": 0}, "on_each_pair's_order": {"agree": 1, "disagree": 0}}, "RPBE against r²SCAN+rVV10": {"on_each_member's_sign": {"agree": 2, "disagree": 0}, "on_each_pair's_order": {"agree": 1, "disagree": 0}, "mean_difference": -1.02, "mean_absolute_difference_as_percent_of_the_mean_size": 26.5, "mean_absolute_difference_in_changes_between_members_as_percent_of_their_mean_size": 45.6}, "rev-vdW-DF2 against r²SCAN+rVV10": {"on_each_member's_sign": {"agree": 2, "disagree": 0}, "on_each_pair's_order": {"agree": 1, "disagree": 0}, "mean_difference": -0.055, "mean_absolute_difference_as_percent_of_the_mean_size": 1.4, "mean_absolute_difference_in_changes_between_members_as_percent_of_their_mean_size": 15.8}, "HSE06 against r²SCAN+rVV10": {"on_each_member's_sign": {"agree": 2, "disagree": 0}, "on_each_pair's_order": {"agree": 1, "disagree": 0}, "mean_difference": -0.335, "mean_absolute_difference_as_percent_of_the_mean_size": 8.7, "mean_absolute_difference_in_changes_between_members_as_percent_of_their_mean_size": 29.8}}}]}